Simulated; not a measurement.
{"formula": "PtGa2Al8", "space_group": "C2/m", "property": "plasma frequency and Fermi velocity", "method": {"name": "r²SCAN", "program": "The DFT code and BoltzTraP2 26.3.1", "known_error": "In our tests on 28 metals, its plasma frequencies missed the measured ones by 13% in the median and were mostly too high, most of all in the magnets Fe and FeSn, at 1.7 and 2.6 times the measured."}, "notes": ["BoltzTraP2 interpolated the bands from 13597 irreducible k-points. The sums over the Fermi surface are at 300 K, without spin–orbit coupling. The plasma frequency is Drude's, unscreened. All electrons are taken to have one mean free path λ, which isn't calculated. Correlations that make electrons heavier are left out."], "values": {"plasma_frequency_eV": 5.93, "rms_fermi_velocity_1e5_m_per_s": 9.1, "resistivity_times_mean_free_path_1e-16_ohm_m2": 13.6, "lowest_plasma_frequency_eV": 4.69, "highest_plasma_frequency_eV": 6.59, "resistivity_times_mean_free_path_along_best_axis_1e-16_ohm_m2": 11.4, "resistivity_times_mean_free_path_along_worst_axis_1e-16_ohm_m2": 19.9}, "structure": {"cell": {"a": 15.749, "b": 4.443, "c": 5.467, "beta": 98.46}, "sites": [["Pt", "2a", 0, 0, 0], ["Ga", "4i", 0.3388, 0, 0.4651], ["Al", "4i", 0.1238, 0, 0.7667], ["Al", "4i", 0.1473, 0, 0.272], ["Al", "4i", 0.2928, 0, 0.9763], ["Al", "4i", 0.5025, 0, 0.7501]], "relaxed_in": "r²SCAN", "starting_structure": "a calculated one from the Alexandria database"}, "ground_state": {"method": "r²SCAN", "program": "dft", "energy_above_hull_meV_per_atom": 137, "magnetic_order": "none"}, "notes_on_the_results": {"notes": ["The plasma frequency is 6.59 eV along b, 6.32 at 12° from the normal to the ab plane and 4.69 at 12° from a, with a root mean square of 5.93. On their own k-mesh, these sums have 0.28 states per eV and atom at the Fermi level.", "The resistivity times λ is 11.4 × 10⁻¹⁶ Ω m² along b, 12.0 at 13° from the normal to the ab plane and 19.9 at 13° from a, with a harmonic mean of 13.6."]}, "run_times": {"this_property": ["r²SCAN single point with band energies, 21 runs (11 atoms, 240 k-points): from 7 s (bands at 112 k-points) to 30 s (bands at 1,942 k-points) on 16 vCPUs, summing to 6.2 min.", "BoltzTraP2, band interpolation and Boltzmann transport, 4 runs (11 atoms): from 8 s (6 bands, 112 irreducible k-points) to 37 s (7 bands, 2,434 irreducible k-points) on 4 vCPUs (Intel Xeon), summing to 73 s.", "BoltzTraP2, band interpolation and Boltzmann transport, 2 runs (11 atoms, 7 bands): 1.7 min (6,202 irreducible k-points) and 9.7 min (13,597 irreducible k-points) on 32 vCPUs (Intel Xeon).", "Together these used 7.8 vCPU-hours."]}}